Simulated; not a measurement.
{"formula": "YScFe10", "space_group": "Pmmm", "property": "plasma frequency and Fermi velocity", "method": {"name": "r²SCAN", "program": "The DFT code and BoltzTraP2 26.3.1", "known_error": "In our tests on 28 metals, its plasma frequencies missed the measured ones by 13% in the median and were mostly too high, most of all in the magnets Fe and FeSn, at 1.7 and 2.6 times the measured."}, "notes": ["BoltzTraP2 interpolated the bands from 531 irreducible k-points. The sums over the Fermi surface are at 300 K, without spin–orbit coupling. The plasma frequency is Drude's, unscreened. All electrons are taken to have one mean free path λ, which isn't calculated. Correlations that make electrons heavier are left out.", "These are the figures of the magnetic order that is given, and can change much with that order.", "The remaining notes are on the crystal's structure and ground state.", "r²SCAN puts the magnetic metals Cr, Fe and Co too low in energy beside many of their compounds, so one that has been made can seem unstable, most of all where that element is among its competing phases.", "r²SCAN can give a metal moments that are too large, or that the real one lacks, and can choose the wrong order."], "structure": {"cell": {"a": 3.961, "b": 5.023, "c": 8.724}, "sites": [["Y", "1a", 0, 0, 0], ["Sc", "1g", 0, 0.5, 0.5], ["Fe", "1d", 0.5, 0, 0.5], ["Fe", "1f", 0.5, 0.5, 0], ["Fe", "2q", 0, 0, 0.3397], ["Fe", "2r", 0, 0.5, 0.1758], ["Fe", "4v", 0.5, 0.2516, 0.255]], "relaxed_in": "r²SCAN", "starting_structure": "a calculated one from the Alexandria database"}, "values": {"plasma_frequency_eV": 3.98, "rms_fermi_velocity_1e5_m_per_s": 3.46, "resistivity_times_mean_free_path_1e-16_ohm_m2": 14.6, "lowest_plasma_frequency_eV": 3.87, "highest_plasma_frequency_eV": 4.13, "resistivity_times_mean_free_path_along_best_axis_1e-16_ohm_m2": 13.2, "resistivity_times_mean_free_path_along_worst_axis_1e-16_ohm_m2": 15.5, "spin_polarisation_of_current_percent": 60}, "ground_state": {"method": "r²SCAN", "program": "dft", "energy_above_hull_meV_per_atom": 59, "magnetic_order": "ferrimagnetic"}, "notes_on_the_results": {"notes": ["The plasma frequency is 4.13 eV along a, 3.95 along b and 3.87 along c, with a root mean square of 3.98.", "The resistivity times λ is 13.2 × 10⁻¹⁶ Ω m² along a, 15.1 along b and 15.5 along c, with a harmonic mean of 14.6.", "The mean plasma frequency is 3.56 eV for the majority spin and 1.78 eV for the minority spin, which add in squares. In these sums the two spins have 0.14 and 0.59 states per eV and atom, with root-mean-square velocities of 6.98 and 1.73 × 10⁵ m/s. With one relaxation time, the current's spin polarisation is 60%, in favour of the majority spin."]}, "run_times": {"this_property": ["r²SCAN single point with band energies, 6 runs (12 atoms, 504 k-points, spin-polarised): from 30 s (bands at 216 k-points) to 41 s (bands at 320 k-points) on 16 vCPUs (AMD EPYC), summing to 3.6 min.", "BoltzTraP2, band interpolation and Boltzmann transport, 3 runs (12 atoms, 18 bands): from 14 s (90 irreducible k-points) to 17 s (531 irreducible k-points) on 4 vCPUs (AMD EPYC), summing to 46 s.", "Together these used 61 vCPU-minutes."]}}